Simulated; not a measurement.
{"formula": "SiC", "crystal": "4H-SiC", "space_group": "P6_3mc", "property": "how much a point defect lowers the lattice thermal conductivity", "of": {"defect": "Cu on C's site", "site": "2a (0, 0, 0.1874)", "charge": 3, "unpaired_electrons": 0, "guest's_distance_from_that_site_in_r²SCAN_Å": 0.53, "masses_amu": {"Cu": 63.5, "C": 12.0}, "1e20_per_cm3_as_percent_of_the_atoms": 0.1}, "series": ["Defects on C's site in 4H-SiC, at a charge of +3, as scatterers of heat", "Cu on C's site in 4H-SiC, at each charge, as a scatterer of heat", "Cu on C's site in different crystals, at a charge of +3, as a scatterer of heat"], "method": {"programs": "VASP 6.6.1 for the forces, phono3py 4.13 for three-phonon scattering and the Boltzmann equation, FourPhonon 1.3 for four-phonon scattering, and our own scripts for the sum over the three lowest branches, isotope scattering (by Tamura's formula), relaxations, force constants and T-matrix", "steps": ["The defect's spin and starting structure were taken from a separate search of ours in VASP, among several structures. By that search's energies in r²SCAN, set against HSE06's band edges, this is its stable charge for Fermi levels from 0 to 1.22 eV above the valence-band top, in a gap of 3.14 eV.", "It was relaxed in r²SCAN in supercells of 72 and 256 sites, and from r²SCAN's structure in HSE06 and in PBEsol in 72, each at that method's own lattice constants, in a uniform background charge. Since one k-point can distort a defect in the small supercell, r²SCAN relaxed it there with 3 symmetric ones, and the force that one alone then leaves was taken out of the other two methods' relaxations. Its distances and stretching constants are given for the large supercell in r²SCAN, and for the small one in the other two.", "In each of those, force constants were calculated for the guest and its first neighbours, and for any far-moved or spin-bearing atoms and their neighbours, by moves of ±0.02 Å, with symmetry used for equivalent atoms. In r²SCAN's small supercell that was done for the nearest 19 atoms, out to about the second neighbours, and every method takes the outer ones' part from there. HSE06 and PBEsol take the change from the small supercell to the large one from r²SCAN. Further out, to about 8 Å, the change in the force constants comes from the defect's strain and the pure crystal's third-order constants.", "Each phonon's rate of scattering is the T-matrix's, which holds to all orders for one defect in an endless crystal (after Mingo and others, 2010). It's averaged over the defect's orientations, multiplied by the concentration, and added to the phonon's other rates. A rate that is given for a frequency is a weighted mean over the phonons within about 12% of it, each scaled to it as the fourth power (or within about 20% and as the square, for the pure crystal's). So near a sharp resonance it can be far from the rate at that very frequency. Mass and bonds interfere, so their separate parts don't add up to the whole. A resonance here is a frequency at which one scattering channel's phase shift rises through an odd multiple of π/2, where that channel scatters as strongly as it can. It may be sharp or very broad, and is counted only if the shift goes on by at least 0.1π before it falls back. The shifts are found with the crystal's spectrum smoothed over about 0.2% of its highest frequency, so a resonance that needs a sharper feature of that spectrum, such as a flat band's edge, isn't counted. In 200 tests on coarser grids of frequencies and wavevectors, 96% gave the same result within 3%. In the others the lowest resonance moved by up to 60%, or was found on only one grid.", "The pure crystal was relaxed in each method, at 0 K and with no thermal expansion. HSE06's was relaxed in r²SCAN with the hybrid's change in the forces and stress added, as found in a supercell of 72 atoms.", "Its harmonic force constants come from moving each atom by ±0.02 Å, in r²SCAN in a supercell of 256 atoms. HSE06's and PBEsol's are those, plus the method's own difference from r²SCAN in 72 atoms. Each supercell has one k-point, away from Γ, and a cutoff of 420 eV. The dipoles' long-range part has VASP's Born charges in PBEsol, and the electronic permittivity in r²SCAN from our DFT code. It's multiplied by 1.02 in HSE06 and 0.92 in PBEsol, as fitted to their distant force constants.", "Its third- and fourth-order constants were fitted to the forces in small, randomly shaken supercells, in r²SCAN and in PBEsol. HSE06 has no fit of its own. It takes r²SCAN's, with the third order multiplied by 1.03, the ratio of the two methods' cubic forces in one shaken supercell.", "The conductivity is the lattice's alone, with three-phonon, four-phonon and natural isotope scattering, and is a mean over directions unless one is named. Relaxation times were summed over a mesh of 3,703 wavevectors, except in the three lowest branches, which our own script summed over 6,000 distinct ones that crowd towards Γ. There the three- and four-phonon rates are interpolated, with the three-phonon ones near Γ calculated on meshes two and four times as fine. For longer waves than were calculated, both are taken to fall as the square of the frequency. What the full solution of the Boltzmann equation adds to the relaxation times' result was taken from a mesh of 1,125 wavevectors, and the tunnelling between branches was added."], "known_error": "This method missed our pass mark against measurements at 300 K. For 11 impurities that give few free carriers, r²SCAN's added thermal resistivity is typically off by a factor of 1.6, either way, where the mark was 1.5. The worst three are off by 2.5 to 3, and the conductivity itself typically by 22%. Of 21 pairs of their samples that differ clearly, 15 are in the right order. A twelfth impurity gave no result. It's much worse for dopants that give free carriers. For five in Si, 3C-SiC and GaN, the measured added resistivity is typically four times r²SCAN's, and can be far more, probably because the carriers' own scattering is left out. So these values aren't those of a crystal with that many free carriers. The change in the force constants is cut off beyond the nearest atoms, in every method alike. Against r²SCAN's own forces for a frozen sound wave, on ten dopants, that put the bonds' part of the scattering off by about 10% in the middle of the acoustic band, and by a typical factor of 1.5 (2.7 at worst) at the lowest frequencies tested, either way. Against published calculations of 12 defects, r²SCAN's added resistivity is within 40% for nine. For three shallow dopants it's about two to four times smaller than theirs, which we haven't explained."}, "results": {"r²SCAN": {"mean_conductivity_at_300_K_without_free_carriers_W_per_m_K": {"pure": 412, "1e17 per cm³": 409, "1e18 per cm³": 386, "1e19 per cm³": 298, "1e20 per cm³": 137, "1e21 per cm³": 44.6}, "defects_per_cm3_that_lower_it_by": {"a tenth": 1.9e+18, "half": 3.7e+19}, "with_1e20_defects_per_cm3": {"fall_at_300_K_percent": 67, "added_thermal_resistivity_at_300_K_m_K_per_kW": 4.9, "conductivity_at_300_K_with_part_of_the_scattering_W_per_m_K": {"the change of mass alone": 205, "the change of the bonds alone": 171}, "other_conductivities_W_per_m_K": {"across c, at 300 K": {"pure": 438, "with_defects": 140}, "along c, at 300 K": {"pure": 360, "with_defects": 131}, "at 200 K": {"pure": 898, "with_defects": 210}, "at 400 K": {"pure": 260, "with_defects": 107}, "at 600 K": {"pure": 150, "with_defects": 77.5}, "with boundaries that limit free paths to 20 nm, at 300 K": {"pure": 32.1, "with_defects": 22.8}, "with boundaries that limit free paths to 100 nm, at 300 K": {"pure": 93.8, "with_defects": 45.2}, "with boundaries that limit free paths to 1000 nm, at 300 K": {"pure": 233, "with_defects": 71.9}}, "below_which_half_of_the_heat_is_carried_by_relaxation_times_at_300_K": {"frequency_THz": {"pure": 5.1}, "free_path_nm": {"pure": 700}}, "mean_scattering_rates_of_phonons_at_300_K_per_ns": {"2 THz": {"by_the_defects": 1.4, "by_their_mass_alone": 0.27, "by_their_bonds_alone": 0.48, "in_the_pure_crystal": 1.9}, "3 THz": {"by_the_defects": 230, "by_their_mass_alone": 1.7, "by_their_bonds_alone": 3.0, "in_the_pure_crystal": 6.6}, "4 THz": {"by_the_defects": 230, "by_their_mass_alone": 7.2, "by_their_bonds_alone": 18, "in_the_pure_crystal": 6.6}, "6 THz": {"by_the_defects": 52, "by_their_mass_alone": 110, "by_their_bonds_alone": 240, "in_the_pure_crystal": 22}, "8 THz": {"by_the_defects": 140, "by_their_mass_alone": 130, "by_their_bonds_alone": 130, "in_the_pure_crystal": 30}, "12 THz": {"by_the_defects": 170, "by_their_mass_alone": 57, "by_their_bonds_alone": 180, "in_the_pure_crystal": 100}}}, "lowest_resonance": {"frequency_THz": 3.2}, "the_guest's_neighbours": [{"to": "1 Si", "distance_Å": 2.3, "stretching_constant_eV_per_Å2": 6.5}, {"to": "3 Si", "distance_Å": 2.31, "stretching_constant_eV_per_Å2": 5.6}], "C's_neighbours_in_the_pure_crystal": [{"to": "4 Si", "distance_Å": 1.89, "stretching_constant_eV_per_Å2": 10.1}], "principal_stiffnesses_against_moving_that_atom_alone_eV_per_Å2": {"Cu": [6.6, 6.6, 11.6], "C in the pure crystal": [25.3, 25.3, 25.5]}}, "HSE06": {"mean_conductivity_at_300_K_without_free_carriers_W_per_m_K": {"pure": 454, "1e17 per cm³": 450, "1e18 per cm³": 426, "1e19 per cm³": 320, "1e20 per cm³": 137, "1e21 per cm³": 43.7}, "defects_per_cm3_that_lower_it_by": {"a tenth": 1.9e+18, "half": 3.1e+19}, "with_1e20_defects_per_cm3": {"fall_at_300_K_percent": 70, "added_thermal_resistivity_at_300_K_m_K_per_kW": 5.1, "conductivity_at_300_K_with_part_of_the_scattering_W_per_m_K": {"the change of mass alone": 217, "the change of the bonds alone": 170}, "other_conductivities_W_per_m_K": {"across c, at 300 K": {"pure": 482, "with_defects": 140}, "along c, at 300 K": {"pure": 396, "with_defects": 132}, "at 200 K": {"pure": 973, "with_defects": 204}, "at 400 K": {"pure": 287, "with_defects": 109}, "at 600 K": {"pure": 165, "with_defects": 80.7}, "with boundaries that limit free paths to 20 nm, at 300 K": {"pure": 33.0, "with_defects": 23.2}, "with boundaries that limit free paths to 100 nm, at 300 K": {"pure": 98.2, "with_defects": 46.0}, "with boundaries that limit free paths to 1000 nm, at 300 K": {"pure": 251, "with_defects": 72.7}}, "below_which_half_of_the_heat_is_carried_by_relaxation_times_at_300_K": {"frequency_THz": {"pure": 5.1}, "free_path_nm": {"pure": 820}}, "mean_scattering_rates_of_phonons_at_300_K_per_ns": {"2 THz": {"by_the_defects": 2.0, "by_their_mass_alone": 0.27, "by_their_bonds_alone": 0.57, "in_the_pure_crystal": 1.8}, "3 THz": {"by_the_defects": 490, "by_their_mass_alone": 1.7, "by_their_bonds_alone": 4.0, "in_the_pure_crystal": 6.0}, "4 THz": {"by_the_defects": 160, "by_their_mass_alone": 7.2, "by_their_bonds_alone": 39, "in_the_pure_crystal": 5.9}, "6 THz": {"by_the_defects": 54, "by_their_mass_alone": 110, "by_their_bonds_alone": 130, "in_the_pure_crystal": 20}, "8 THz": {"by_the_defects": 150, "by_their_mass_alone": 120, "by_their_bonds_alone": 140, "in_the_pure_crystal": 30}, "12 THz": {"by_the_defects": 180, "by_their_mass_alone": 56, "by_their_bonds_alone": 180, "in_the_pure_crystal": 91}}}, "lowest_resonance": {"frequency_THz": 2.9}, "the_guest's_neighbours": [{"to": "1 Si", "distance_Å": 2.28, "stretching_constant_eV_per_Å2": 6.9}, {"to": "3 Si", "distance_Å": 2.32, "stretching_constant_eV_per_Å2": 5.5}], "C's_neighbours_in_the_pure_crystal": [{"to": "4 Si", "distance_Å": 1.88, "stretching_constant_eV_per_Å2": 10.6}], "principal_stiffnesses_against_moving_that_atom_alone_eV_per_Å2": {"Cu": [5.6, 5.6, 11.4], "C in the pure crystal": [26.1, 26.1, 26.2]}}, "PBEsol": {"mean_conductivity_at_300_K_without_free_carriers_W_per_m_K": {"pure": 415, "1e17 per cm³": 411, "1e18 per cm³": 387, "1e19 per cm³": 292, "1e20 per cm³": 128, "1e21 per cm³": 41.2}, "defects_per_cm3_that_lower_it_by": {"a tenth": 1.8e+18, "half": 3.2e+19}, "with_1e20_defects_per_cm3": {"fall_at_300_K_percent": 69, "added_thermal_resistivity_at_300_K_m_K_per_kW": 5.4, "conductivity_at_300_K_with_part_of_the_scattering_W_per_m_K": {"the change of mass alone": 200, "the change of the bonds alone": 156}, "other_conductivities_W_per_m_K": {"across c, at 300 K": {"pure": 440, "with_defects": 131}, "along c, at 300 K": {"pure": 363, "with_defects": 123}, "at 200 K": {"pure": 888, "with_defects": 191}, "at 400 K": {"pure": 262, "with_defects": 101}, "at 600 K": {"pure": 151, "with_defects": 74.6}, "with boundaries that limit free paths to 20 nm, at 300 K": {"pure": 31.6, "with_defects": 22.2}, "with boundaries that limit free paths to 100 nm, at 300 K": {"pure": 92.0, "with_defects": 43.6}, "with boundaries that limit free paths to 1000 nm, at 300 K": {"pure": 230, "with_defects": 68.9}}, "below_which_half_of_the_heat_is_carried_by_relaxation_times_at_300_K": {"frequency_THz": {"pure": 4.9}, "free_path_nm": {"pure": 850}}, "mean_scattering_rates_of_phonons_at_300_K_per_ns": {"2 THz": {"by_the_defects": 2.3, "by_their_mass_alone": 0.32, "by_their_bonds_alone": 0.71, "in_the_pure_crystal": 2.2}, "3 THz": {"by_the_defects": 520, "by_their_mass_alone": 2.0, "by_their_bonds_alone": 4.9, "in_the_pure_crystal": 6.0}, "4 THz": {"by_the_defects": 160, "by_their_mass_alone": 9.1, "by_their_bonds_alone": 47, "in_the_pure_crystal": 5.8}, "6 THz": {"by_the_defects": 60, "by_their_mass_alone": 140, "by_their_bonds_alone": 140, "in_the_pure_crystal": 23}, "8 THz": {"by_the_defects": 150, "by_their_mass_alone": 92, "by_their_bonds_alone": 140, "in_the_pure_crystal": 35}, "12 THz": {"by_the_defects": 170, "by_their_mass_alone": 55, "by_their_bonds_alone": 180, "in_the_pure_crystal": 100}}}, "lowest_resonance": {"frequency_THz": 3.0}, "the_guest's_neighbours": [{"to": "1 Si", "distance_Å": 2.27, "stretching_constant_eV_per_Å2": 7.0}, {"to": "3 Si", "distance_Å": 2.3, "stretching_constant_eV_per_Å2": 5.8}], "C's_neighbours_in_the_pure_crystal": [{"to": "4 Si", "distance_Å": 1.89, "stretching_constant_eV_per_Å2": 10.2}], "principal_stiffnesses_against_moving_that_atom_alone_eV_per_Å2": {"Cu": [6.2, 6.2, 11.2], "C in the pure crystal": [24.3, 24.3, 24.3]}}}, "agreement": "At 300 K, 1e20 of these defects per cm³ lower the mean conductivity by 67% in r²SCAN, 70% in HSE06 and 69% in PBEsol. So the methods agree closely on the added resistivity, whose largest value is 1.10 times the smallest. Beside that of the C that it replaces, the guest's mean stiffness is 68% lower in r²SCAN, 71% lower in HSE06 and 68% lower in PBEsol. In r²SCAN the changes of mass and of the bonds scatter about equally; in HSE06 and PBEsol the change of the bonds alone scatters more than that of mass. The lowest resonance is at 3.2 THz in r²SCAN, 2.9 THz in HSE06 and 3.0 THz in PBEsol.", "structure": {"host": {"cell_in_Å": {"r²SCAN": {"a": 3.076, "c": 10.071}, "HSE06": {"a": 3.069, "c": 10.048}, "PBEsol": {"a": 3.079, "c": 10.08}}, "sites_in_r²SCAN": [["Si", "2a", 0.0, 0.0, 0.0], ["Si", "2b", 0.3333, 0.6667, 0.25], ["C", "2a", 0.0, 0.0, 0.1874], ["C", "2b", 0.3333, 0.6667, 0.4381]], "starting_structure": "a calculated one from the Alexandria database"}, "the_guest's_place_in_r²SCAN_as_fractions_of_the_cell": [0.998, 0.999, 0.135], "nearby_atoms_in_r²SCAN_in_Å_from_the_guest_with_x_along_a_and_y_in_the_plane_of_a_and_b": [["Cu", 0.0, 0.0, 0.0], ["Si", 0.01, 0.0, -2.3], ["Si", 0.01, 1.95, 1.24], ["Si", 1.69, -0.97, 1.24], ["Si", -1.68, -0.97, 1.24], ["C", -1.56, 0.91, -2.01], ["C", 0.01, -1.81, -2.01], ["C", 1.57, 0.91, -2.01], ["C", -3.08, 0.02, 0.52], ["C", -1.53, -2.67, 0.52], ["C", -1.54, 2.67, 0.52], ["C", 1.54, -2.67, 0.52], ["C", 3.09, 0.01, 0.52], ["C", 1.55, 2.67, 0.52]]}, "notes": {"on all the methods": ["These values are for this defect alone, spread at random, with no clusters or precipitates. The higher concentrations may be far more than the crystal can dissolve.", "A charged defect comes with free carriers or with other defects that balance its charge, and their own scattering is left out, as is any heat that carriers conduct. For a shallow dopant, the free carriers can scatter more than the dopant does.", "The charge's pull on the ions is included only within the supercell. In 16 tests in r²SCAN, carrying it on to 11 Å by Coulomb's law typically raised the added resistivity by about 10% (from −4 to +21%), so it's probably a little low here, unless other charges screen that pull. The rates at the lowest frequencies typically rose by half, and at most nearly threefold, while some others fell. In 56 more tests it moved the lowest resonance by over 10% in about a tenth, and at most by a factor of two.", "In r²SCAN the guest has moved 0.5 Å off the site of the C that it replaces, so it isn't a plain substitution.", "Spin–orbit coupling is left out.", "In r²SCAN, the added resistivity at 1e20 per cm³ changes by 4.1% without the finest mesh of wavevectors, by relaxation times, and by 0.61% if the second neighbours' own force constants come from the strain alone.", "In the small supercell, one k-point leaves a force of up to 0.23 eV/Å in r²SCAN on the structure that was relaxed with several. So the defect feels its periodic images strongly there, and the other methods' differences from r²SCAN are less sure.", "The pure crystal's own force constants and scattering rates were calculated once beforehand, in 392 core-hours, which the runs below leave out.", "VASP prints its BRMIX warning once in a charged cell's first, rough run, since that starts from neutral atoms' density. That one is harmless."]}, "run_times": ["r²SCAN relaxation in VASP, 3 runs (72 to 256 atoms): 543 to 3,656 s each on 32 vCPUs (AMD EPYC, Intel Xeon).", "r²SCAN relaxation in VASP (72 atoms): 266 s on 16 vCPUs (AMD EPYC).", "r²SCAN force constants in VASP (72 atoms): 1,702 s on 16 vCPUs (AMD EPYC).", "the change in the force constants, and the supercell's stability, 8 runs: 2 to 3 s each on 4 vCPUs (AMD EPYC, Intel Xeon).", "r²SCAN force constants in VASP, 5 runs (256 atoms): 1,769 to 3,685 s each on 32 vCPUs (AMD EPYC, Intel Xeon).", "the change in the force constants, matched between the supercells, 3 runs: 2 s each on 4 vCPUs (AMD EPYC).", "the T-matrix, and the Boltzmann equation in phono3py, 3 runs: 243 to 279 s each on 16 vCPUs (Intel Xeon).", "the scattering's phase shifts, for any resonances, 3 runs: 67 to 74 s each on 16 vCPUs (Intel Xeon).", "HSE06 relaxation in VASP (72 atoms): 485 s on 16 vCPUs (AMD EPYC).", "HSE06 force constants in VASP (72 atoms): 1,920 s on 16 vCPUs (AMD EPYC).", "PBEsol relaxation in VASP (72 atoms): 84 s on 16 vCPUs (AMD EPYC).", "PBEsol force constants in VASP (72 atoms): 544 s on 16 vCPUs (AMD EPYC)."]}